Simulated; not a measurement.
{"formula": "Tl4SrU3O12", "space_group": "Im-3m", "property": "effective masses", "method": {"name": "r²SCAN without spin–orbit coupling or phonons, as the bare bands' conductivity masses, averaged over each edge's carriers at 300 K", "program": "The DFT code and BoltzTraP2 26.3.1"}, "notes": ["The distance to the next band is the least at one k-point, among the states within 0.1 eV of the edge.", "Spin–orbit coupling splits a degenerate valence top, and in our tests on nine cubic crystals made the holes' density-of-states mass 1.8 times lighter.", "The calculated cell is nearly 4 copies of a smaller one. That folds the bands, so the next band can be the same one, brought from another wavevector.", "In reality an actinide's 5f bands are much changed by spin–orbit coupling and by correlation, which are left out, so the figures for any edge that is made of them are only a rough guide.", "The remaining notes are on the crystal's structure and ground state.", "Where empty 5f levels set the gap, that in r²SCAN can be far narrower than a hybrid functional's, and we haven't tested it against measurement.", "With spin–orbit coupling a gap in r²SCAN is usually too narrow, so it needn't be nearer the real one than the gap without."], "caution": "Some of these results are doubtful; see the notes after them.", "structure": {"cell": {"a": 8.762}, "sites": [["Tl", "8c", 0.25, 0.25, 0.25], ["Sr", "2a", 0, 0, 0], ["U", "6b", 0, 0.5, 0.5], ["O", "12d", 0.25, 0, 0.5], ["O", "12e", 0.2801, 0, 0]], "relaxed_in": "r²SCAN", "starting_structure": "a calculated one from the Alexandria database"}, "values": {"electron_mass_mₑ": 7.3, "electron_density_of_states_mass_mₑ": 7.6, "effective_density_of_conduction_states_at_300_K_per_cm3": 5.3e+20, "distance_to_the_next_conduction_band_eV": 0.0, "hole_mass_mₑ": 1.1, "hole_density_of_states_mass_mₑ": 2.3, "effective_density_of_valence_states_at_300_K_per_cm3": 8.8e+19, "distance_to_the_next_valence_band_eV": 0.0}, "ground_state": {"method": "r²SCAN", "program": "dft", "energy_above_hull_meV_per_atom": 7, "magnetic_order": "none"}, "notes_on_the_results": {"notes": ["Two bands meet at the conduction bottom, to within 5 meV.", "Three bands meet at the valence top, to within 5 meV."], "on_the_method": {"known_error": "We have no test on bands as narrow as its electrons', whose masses depend strongly on the functional, and whose real carriers often hop as small polarons."}}, "run_times": {"this_property": ["r²SCAN single point with band energies, 2 runs (20 atoms, 3×3×3 k-mesh): 18 s (bands at 16 k-points) and 27 s (bands at 32 k-points) on 4 vCPUs (Intel Xeon).", "r²SCAN single point with band energies, 4 runs (20 atoms, 3×3×3 k-mesh): from 12 s (bands at 60 k-points) to 47 s (bands at 320 k-points) on 16 vCPUs, summing to 90 s.", "BoltzTraP2, band interpolation and Boltzmann transport (20 atoms, 9 bands, 155 irreducible k-points): 8 s on 4 vCPUs (AMD EPYC).", "Together these used 28 vCPU-minutes."]}}